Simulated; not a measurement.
{"formula": "Cd4As2I3", "space_group": "Pa-3", "property": "relaxed structure and ground state", "method": {"name": "PBE+D3", "program": "dft", "in_general": "The crystal is relaxed with density functional theory in a plane-wave PAW code, using PBE+D3, with spin. That is PBE, a GGA functional, with the D3(BJ) correction for dispersion forces. DFT starts from a learned potential's guess (PET-MAD or PET-OMat) where that lies near the starting structure, and from the starting structure too where the guess goes far. A few collinear magnetic orders are tried wherever a moment survives, and the relaxation keeps the starting symmetry unless such an order lowers it. All this is at 0 K, for perfectly ordered crystals, without zero-point energy, spin–orbit coupling or a Hubbard U.", "caveats": ["Spin–orbit coupling, which is left out, may narrow this gap. In our tests on 207 iodides, pooled over methods from PBE and r²SCAN to hybrids and G₀W₀, it took 0.2 eV off the gap in the median, and up to 0.5."]}, "values": {"volume_Å3_per_atom": 30.58, "density_g_per_cm3": 5.91, "formation_energy_eV_per_atom": -0.315, "band_gap_eV": 1.37, "least_direct_gap_eV": 1.4, "magnetic_order": "none"}, "structure": {"cell": {"a": 13.01}, "sites": [["Cd", "8c", 0.217, 0.217, 0.217], ["Cd", "24d", -0.0005, 0.2447, 0.5304], ["As", "8c", 0.1019, 0.1019, 0.1019], ["As", "8c", 0.4462, 0.4462, 0.4462], ["I", "24d", 0.0611, 0.7433, 0.6901]], "relaxed_in": "PBE+D3", "starting_structure": "a measured one from the Crystallography Open Database", "before_relaxation": {"space_group": "Pa-3", "cell": {"a": 12.993}, "sites": [["Cd", "8c", 0.2176, 0.2176, 0.2176], ["Cd", "24d", 0.0048, 0.2417, 0.5341], ["As", "8c", 0.1033, 0.1033, 0.1033], ["As", "8c", 0.4467, 0.4467, 0.4467], ["I", "24d", 0.0631, 0.7433, 0.6862]]}}, "measured": ["Measured at an unlisted temperature: a = 12.993 Å (Gallay et al., Acta Crystallographica B, 1975; COD 1001624). The relaxed volume is 0.4% larger. In the measured cell, the relaxed fractional coordinates put every atom within 0.10 Å of its measured place."], "notes_on_the_results": {"notes": ["Relaxed Cd₄As₂I₃: space group Pa-3, 72 atoms in the primitive cell, 30.58 Å³ per atom, 5.91 g/cm³", "Neighbours: Cd1 has 1 As at 2.59 Å and 3 I at 2.95 Å [CdAsI₃, with angles of 88 and 127°]. Cd2 has 2 As at 2.57 and 2.60 Å (147° apart) and 4 I at 2.98 to 3.72 Å. As1 has 4 Cd (3 at 2.57 and 1 at 2.59 Å). As2 has 1 As at 2.43 Å and 3 Cd at 2.60 Å. I has 5 Cd at 2.95 to 3.72 Å. The shortest Cd–Cd distance is 3.76 Å.", "Formation energy: −0.315 eV per atom, from hcp Cd (space group P6_3/mmc), grey As (space group R-3m) and solid I₂ (space group Cmce).", "Magnetism: no moments survive from a start with parallel spins.", "Band gap (PBE+D3): 1.37 eV, indirect, from a point near k = (0.33, 0, 0) to Γ. At their nearest, the two edges' k-points lie 0.16 Å⁻¹ apart. The least direct gap is 1.40 eV, at Γ. Spin–orbit coupling, which is left out, may narrow this gap. In our tests on 207 iodides, pooled over methods from PBE and r²SCAN to hybrids and G₀W₀, it took 0.2 eV off the gap in the median, and up to 0.5. Here k is in the reciprocal axes of the conventional cell."]}, "run_times": {"this_calculation": ["The learned potential PET-MAD, first guess at the structure, which DFT may not use (72 atoms): 12 s on 4 vCPUs (Intel Xeon).", "PBE+D3 single point, 2 runs (72 atoms): 27 s (3×3×3 k-mesh) and 28 s (4 k-points, spin-polarised) on 16 vCPUs (AMD EPYC).", "PBE+D3 relaxation (72 atoms, 4 k-points, 7 steps): 36 s on 16 vCPUs (AMD EPYC).", "PBE+D3 single point with band energies, 2 runs (72 atoms, 4 k-points): 27 s (bands at 7 k-points) and 2.0 min (bands at 25 k-points) on 16 vCPUs.", "s-dftd3, D3 dispersion energies at several volumes (72 atoms): 2 s on 4 vCPUs (Intel Xeon).", "Together these used 65 vCPU-minutes."]}}